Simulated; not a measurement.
{"formula": "TeSe", "space_group": "P1", "property": "point defect", "of": {"defect": "S on Se's site", "site": ["Se", "1a", 0.504, 0.23, 0.6816]}, "method": {"name": "r²SCAN+rVV10 supercell at one k-point, searched from several starting structures in PBEsol, corrected for its size, and set against HSE06's band edges", "program": "VASP 6.6.1, with our DFT code for the band edges and the permittivity, and pydefect 0.10.1 for the correction", "known_error": "This sort of defect wasn't checked systematically, but donors' levels deeper than 0.1 eV were 0.4 eV from measured ones on average, and anion vacancies' 0.6 eV; formation energies were 0.5 eV off for Schottky and Frenkel pairs, nearly all in halides, and a like calculation of neutral oxygen vacancies was 0.8 eV off."}, "notes": ["Charges from +2 to −2 were calculated, in a supercell of 48 atoms whose images lie 11.5 Å apart. There, at one mean-value k-point, away from Γ, VASP relaxed 20 defect structures with PBEsol, and then, with r²SCAN+rVV10, the best at each charge that the defect held. A relaxation stops, often at its first step in the second functional, once it is predicted to gain under 4 meV more in the first or 8 meV in the second, and that gain is counted. One that runs out of steps may have up to 50 meV left. The size correction (after Kumagai and Oba) uses a static permittivity of 19 to 31 by axis. Of three sites it is on the one that is lowest at a charge of 0, by 0.00 and 0.02 eV in PBEsol. Its other charges were started only there, and on another site its levels may differ.", "An electron that might trap itself beside it wasn't sought. Only the nearest neighbours are listed, so longer bonds may be left out.", "The remaining notes are on the crystal's structure and ground state.", "Without spin–orbit coupling, a narrow gap in r²SCAN+rVV10 of a compound of Sb, Te, Hg or Tl can be too wide as well as too narrow.", "With spin–orbit coupling a gap in r²SCAN+rVV10 is usually too narrow, so it needn't be nearer the real one than the gap without."], "caution": "Some of these results are doubtful; see the notes after them.", "structure": {"cell": {"a": 4.314, "b": 4.361, "c": 10.986, "alpha": 89.07, "beta": 89.46, "gamma": 61.12}, "sites": [["Te", "1a", 0, 0, 0], ["Te", "1a", 0.0043, 0.9924, 0.5149], ["Te", "1a", 0.7362, 0.7229, 0.336], ["Se", "1a", 0.5047, 0.2229, 0.1666], ["Se", "1a", 0.504, 0.23, 0.6816], ["Se", "1a", 0.7339, 0.7725, 0.8357]], "relaxed_in": "r²SCAN+rVV10", "starting_structure": "a calculated one from the Materials Project"}, "values": {"host_band_gap_eV": 1.02, "stable_charges": [0], "transition_levels": [], "formation_energy_with_fermi_level_at_valence_band_top_eV": {"+2": 0.49, "+1": 0.69, "0": 0.14}, "formation_energy_with_fermi_level_in_mid_gap_eV": 0.14, "growth_for_these_energies": {"favours_the_defect": "most", "chemical_potentials_from_elements_at_0_K_eV": {"S": 0.0, "Se": -0.01}, "in_equilibrium_with": ["elemental S", "solid Te₂Se from our own calculations", "solid TeSe₂ from the Materials Project"]}}, "ground_state": {"method": "r²SCAN+rVV10", "program": "our DFT code", "energy_above_hull_meV_per_atom": 2, "magnetic_order": "none"}, "notes_on_the_results": {"notes": ["Aligned by the mean electrostatic potential, HSE06's valence-band top lies 0.19 eV below r²SCAN+rVV10's, and its conduction-band bottom 0.20 eV above r²SCAN+rVV10's, whose gap is 0.63 eV with the supercell's settings. These values leave out spin–orbit coupling, which narrows the ground state's gap by 0.14 eV. Unless it is said below, a deep level stays put while those edges move, so its depth changes by that edge's shift.", "The defect is neutral at every Fermi level, with no level in the gap. No positive state was found to be stable in the gap (though the crossing (+2/0) lies only 0.18 eV inside the valence band). No negative state was found to be stable in the gap (though the crossing (0/−2) lies only 0.33 eV inside the conduction band).", "At a charge of 0, it has 1 Se at 2.22 Å and 1 Te at 2.53 Å, where Se had 1 Se at 2.42 Å and 1 Te at 2.63 Å.", "At a charge of +2 it or the atoms near it can rearrange, but the best such structure that was found misses being stable by 0.35 eV where it comes nearest: it has 2 Te at 2.45 to 2.50 Å, where Se had 1 Se at 2.42 Å and 1 Te at 2.63 Å (of which 1 Se is now 4.18 Å away), and lies 1.0 Å off the site, and one Se atom has moved 0.8 Å away from the defect's site.", "These energies put the crystal 2 meV per atom above its competing phases of other formulas, which is within the functional's error, so it is taken as level with them, which narrows the chemical potentials' range or fixes them.", "These numbers aren't settled, and are only for information. With the Fermi level at the valence-band top, the formation energy came out at 2.84 eV at a charge of −2."]}, "run_times": {"this_property": ["Our DFT code, r²SCAN single point, 2 runs (6 atoms): 10 s (50 k-points) and 26 s (252 k-points) on 4 vCPUs (Intel Xeon).", "Our DFT code, r²SCAN single point with band energies, 5 runs (6 atoms): from 14 s (140 k-points, bands at 15 k-points) to 56 s (140 k-points, bands at 370 k-points) on 4 vCPUs, summing to 2.3 min.", "Our DFT code, r²SCAN single point with band energies (6 atoms, 140 k-points, bands at 15 k-points): 5 s on 16 vCPUs (AMD EPYC).", "Our DFT code, HSE06 single point with band energies (6 atoms, 96 k-points, bands at 7 k-points): 4.0 min on 16 vCPUs (AMD EPYC).", "Our DFT code, r²SCAN DFPT Γ-point phonons, permittivity and Born charges with their ground state (6 atoms, 252 k-points, further k-points of its own for the field's response): 3.2 min on 16 vCPUs (AMD EPYC).", "pydefect, finite-size charge corrections, 17 runs: 2 to 3 s each on 4 vCPUs (AMD EPYC), summing to 43 s.", "Its runs, timed or not, include those on the perfect crystal, and any on an element, but not those behind its hull of competing phases."]}}